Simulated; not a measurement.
{"material": "amorphous Nb₀.₇Ta₀.₃O₂.₅ on monolayer WS₂", "family": "amorphous insulators on monolayer channels", "design": {"channel": "WS2", "host": "Nb", "guest": "Ta", "share": 0.3, "nitrogen": 0}, "what": "one periodic stack of amorphous Nb₀.₇Ta₀.₃O₂.₅ and monolayer WS₂, with two interfaces", "formula": "Nb21Ta9W12H8O79S24", "method": "A stack is periodic, with one perfect trigonal prismatic sheet of 12 formula units between the two faces of a film of the insulator. The film was melted and quenched alone by the learned potential PET-MAD, with every mass set to 25 u, and four hydrogens on each face, which extra anions balance (two H₂O in an oxide). Restraints kept it within 21 Å, the anions apart, and each hydrogen on an anion near its face. That potential, with D3's dispersion, laid the sheet on the film and set the stack's height. Then r²SCAN+rVV10 relaxed its atoms for up to about eight steps at Γ, and r²SCAN at one other k-point lined up the sheet and the film's middle by the potentials at their atoms. The insulator's edges are medians over 6 cells of the glass alone, which PET-MAD quenched and r²SCAN relaxed. They are from PBE0 with 1/ε∞ of exact exchange, in one snapshot of PET-MAD's zero-point and 300 K vibrations. The sheet is cut from the 2H crystal, as r²SCAN+rVV10 relaxes that. Its edges are the free sheet's in HSE06, each moved as spin–orbit coupling moves r²SCAN's. The code is our DFT code, but for the crystal, the spin–orbit shifts and the glass's ε∞, which are VASP's.", "check_against_measurements": {"summary": "This method failed its check, against 20 barriers for holes by photoemission on MoS₂ and WS₂ of one or more layers. A change of insulator was 1.31 eV off (root mean square), where 0.5 was allowed and predicting no change gives 1.28. The values were 1.0 eV off, and the worst, one each of TiO₂ and ZnO, 2.5 eV. Three changes of channel on silica were 0.95 eV off, against 0.57. Six conduction edges by internal photoemission were from 0.4 eV too low to 1.4 eV too high. These figures are from before hydrogen was tethered to the anions in the melt. The channel's gap, which the barrier for electrons subtracts, is unchecked, as are the density, the permittivity and the bonds.", "properties": {}}, "caveats": ["The barriers rest on the dipoles of the film's faces, which the potential and the assumed amount of hydrogen set, and the standard errors leave that out. The potential feels no long-range field, and nothing keeps a film unpolarised. So a stack's barriers are for the film's middle, between faces whose own can differ by 2 eV. An insulator that is grown on a sheet may meet it quite differently, and its screening of the sheet's gap isn't included.", "A stack has a gap if r²SCAN gives it over 0.3 eV at its one k-point. The others are averaged in, and the mean is unsound if they are the majority.", "By our own rule, a cell is partly crystallised if its cations' strongest Bragg peak is over half a perfect crystal's. Glassy ones have 0.15 to 0.4 of it, and some lie between.", "The hybrid's gaps of these glasses can miss those of real films by about 2 eV either way. Silica's is 9.9 eV against a measured 8.9 (Afanas'ev and Stesmans, 2000).", "The quick quench leaves defects in some films, such as molecules of water, or silicon with under four anions."], "this_stack": {"electron_barrier_ev": -0.493, "hole_barrier_ev": 3.653, "r2scan_gap_at_one_k_point_ev": 1.105}, "mean_of_all_stacks": {"electron_barrier_ev": 0.046, "hole_barrier_ev": 3.114, "percent_with_a_gap": 100.0}, "partly_crystallised": false, "strongest_bragg_peak_of_the_cations": 0.327, "closest_pair_across_without_hydrogen": {"atoms": "S–O", "angstrom": 2.84}, "hydrogens_on_no_anion": 0, "oxygens_with_two_or_more_hydrogens": 1, "quench_ps": 14.1, "structure_from_learned_potential": {"lattice_angstrom": [[10.97, 0.0, 0.0], [-5.485, 9.5, 0.0], [0.0, 0.0, 24.637]], "sites_fractional": [["W", 0.1803, 0.6561, 0.0715], ["S", 0.8479, 0.322, 0.0083], ["S", 0.8466, 0.3221, 0.135], ["W", 0.3473, 0.9881, 0.0712], ["S", 0.0136, 0.6557, 0.0082], ["S", 0.0131, 0.6551, 0.1349], ["W", 0.1813, 0.1557, 0.0713], ["S", 0.8471, 0.822, 0.0086], ["S", 0.8472, 0.8218, 0.1355], ["W", 0.3475, 0.4888, 0.0715], ["S", 0.0141, 0.1559, 0.0085], ["S", 0.0155, 0.1561, 0.1352], ["W", 0.514, 0.8221, 0.0723], ["S", 0.1794, 0.4882, 0.0089], ["S", 0.1809, 0.4905, 0.1345], ["W", 0.5147, 0.3217, 0.07], ["S", 0.1801, 0.9885, 0.0081], ["S", 0.1813, 0.9895, 0.1348], ["W", 0.681, 0.6552, 0.072], ["S", 0.3471, 0.3231, 0.0074], ["S", 0.3503, 0.322, 0.1334], ["W", 0.8474, 0.9887, 0.072], ["S", 0.5152, 0.6562, 0.0091], ["S", 0.5135, 0.6545, 0.1355], ["W", 0.6804, 0.1545, 0.0714], ["S", 0.3479, 0.8209, 0.0081], ["S", 0.3466, 0.8222, 0.1351], ["W", 0.8468, 0.4884, 0.0714], ["S", 0.5142, 0.1542, 0.0073], ["S", 0.5136, 0.1558, 0.1342], ["W", 0.0138, 0.8222, 0.0718], ["S", 0.6821, 0.4903, 0.0078], ["S", 0.6792, 0.4866, 0.1341], ["W", 0.0136, 0.3217, 0.0721], ["S", 0.6806, 0.9875, 0.0084], ["S", 0.6805, 0.9889, 0.1355], ["Nb", 0.9283, 0.4403, 0.7167], ["Nb", 0.6248, 0.5458, 0.3097], ["O", 0.5755, 0.9483, 0.3493], ["Ta", 0.5422, 0.6134, 0.4726], ["O", 0.1971, 0.1117, 0.2723], ["Nb", 0.3859, 0.2967, 0.4311], ["O", 0.1253, 0.275, 0.6615], ["O", 0.4051, 0.3996, 0.8172], ["O", 0.4285, 0.5444, 0.294], ["Ta", 0.3978, 0.6729, 0.6169], ["O", 0.7185, 0.9689, 0.7281], ["O", 0.4979, 0.1746, 0.7794], ["O", 0.2247, 0.1502, 0.5988], ["O", 0.7506, 0.3674, 0.4999], ["O", 0.5653, 0.4662, 0.7059], ["O", 0.4537, 0.7838, 0.2581], ["O", 0.6655, 0.7437, 0.3241], ["O", 0.2313, 0.9742, 0.6698], ["Ta", 0.8482, 0.7657, 0.5278], ["O", 0.6691, 0.1266, 0.4183], ["O", 0.8407, 0.9008, 0.5882], ["O", 0.146, 0.3622, 0.3252], ["O", 0.8342, 0.975, 0.3806], ["O", 0.7059, 0.578, 0.2477], ["O", 0.7851, 0.6155, 0.3589], ["O", 0.3061, 0.7625, 0.6642], ["O", 0.3492, 0.6108, 0.8015], ["O", 0.2503, 0.9044, 0.5104], ["O", 0.4039, 0.0794, 0.5807], ["O", 0.5601, 0.9258, 0.4971], ["O", 0.8283, 0.0565, 0.4894], ["O", 0.6105, 0.3653, 0.6042], ["Nb", 0.4636, 0.5828, 0.8594], ["O", 0.6078, 0.8639, 0.6227], ["O", 0.0387, 0.927, 0.5338], ["O", 0.1812, 0.631, 0.4876], ["O", 0.007, 0.3416, 0.78], ["O", 0.6031, 0.555, 0.8952], ["O", 0.471, 0.3472, 0.2969], ["O", 0.8959, 0.0052, 0.8271], ["O", 0.1367, 0.7944, 0.2561], ["O", 0.2642, 0.2456, 0.3734], ["O", 0.8625, 0.1211, 0.6137], ["O", 0.9621, 0.4086, 0.648], ["Nb", 0.723, 0.9157, 0.8075], ["O", 0.5722, 0.7662, 0.4213], ["O", 0.432, 0.8831, 0.7597], ["O", 0.8382, 0.5409, 0.7023], ["O", 0.7451, 0.7335, 0.6855], ["O", 0.0045, 0.4102, 0.5346], ["O", 0.6756, 0.4634, 0.7974], ["O", 0.9766, 0.4908, 0.4102], ["Nb", 0.4888, 0.7548, 0.3233], ["Nb", 0.3755, 0.9572, 0.6386], ["Nb", 0.3468, 0.8099, 0.497], ["O", 0.6781, 0.7891, 0.5189], ["O", 0.5076, 0.4937, 0.406], ["Nb", 0.484, 0.341, 0.7665], ["Nb", 0.2284, 0.0615, 0.5303], ["O", 0.4509, 0.219, 0.4989], ["O", 0.0707, 0.8857, 0.3713], ["O", 0.3413, 0.5367, 0.9098], ["O", 0.3098, 0.2258, 0.7236], ["O", 0.6653, 0.1286, 0.5636], ["O", 0.2327, 0.3573, 0.2288], ["Ta", 0.1558, 0.9353, 0.3022], ["O", 0.6756, 0.5753, 0.4996], ["Ta", 0.6993, 0.973, 0.4276], ["O", 0.3487, 0.0015, 0.3235], ["O", 0.3791, 0.4245, 0.4929], ["Nb", 0.0294, 0.298, 0.6048], ["Ta", 0.3183, 0.6917, 0.741], ["Nb", 0.1246, 0.5046, 0.3572], ["O", 0.2309, 0.5181, 0.597], ["Nb", 0.2803, 0.3023, 0.2969], ["Nb", 0.7162, 0.9805, 0.5517], ["O", 0.2134, 0.1476, 0.4686], ["O", 0.311, 0.659, 0.3629], ["O", 0.537, 0.0663, 0.6771], ["O", 0.8594, 0.8013, 0.4466], ["O", 0.9487, 0.6607, 0.5054], ["O", 0.7669, 0.2611, 0.736], ["O", 0.6622, 0.7174, 0.7924], ["O", 0.4066, 0.6244, 0.6923], ["Nb", 0.1745, 0.1233, 0.6714], ["Nb", 0.7713, 0.6383, 0.759], ["O", 0.4036, 0.6488, 0.5166], ["Ta", 0.596, 0.0865, 0.7542], ["O", 0.124, 0.2784, 0.5452], ["O", 0.6648, 0.0551, 0.82], ["O", 0.9337, 0.7359, 0.7879], ["Nb", 0.5991, 0.2495, 0.5453], ["Nb", 0.2113, 0.4588, 0.5057], ["O", 0.5808, 0.8039, 0.8711], ["O", 0.0668, 0.5614, 0.3009], ["Nb", 0.8664, 0.8132, 0.3718], ["O", 0.3781, 0.8256, 0.576], ["O", 0.9822, 0.0031, 0.6893], ["O", 0.4942, 0.2251, 0.3968], ["O", 0.1645, 0.4149, 0.4368], ["O", 0.9422, 0.87, 0.2901], ["Nb", 0.6488, 0.5415, 0.6339], ["O", 0.8109, 0.6506, 0.5937], ["Ta", 0.79, 0.9153, 0.6631], ["O", 0.3765, 0.9096, 0.4264], ["O", 0.5195, 0.5806, 0.6059], ["Nb", 0.9455, 0.5015, 0.4838], ["Ta", 0.4851, 0.0519, 0.3803], ["O", 0.1157, 0.587, 0.7401], ["H", 0.8842, 0.8209, 0.2592], ["H", 0.4142, 0.5546, 0.2557], ["H", 0.1046, 0.6937, 0.2692], ["H", 0.164, 0.3874, 0.2305], ["H", 0.9596, 0.2458, 0.7933], ["H", 0.5452, 0.8498, 0.8942], ["H", 0.6687, 0.5348, 0.8769], ["H", 0.1025, 0.3897, 0.7936]]}, "structure_after_r2scan": {"lattice_angstrom": [[10.97, 0.0, 0.0], [-5.485, 9.5, 0.0], [0.0, 0.0, 24.637]], "sites_fractional": [["W", 0.1738, 0.6372, 0.071], ["S", 0.8408, 0.3023, 0.0076], ["S", 0.8403, 0.3025, 0.1352], ["W", 0.341, 0.9693, 0.071], ["S", 0.007, 0.6368, 0.0074], ["S", 0.0071, 0.6359, 0.1351], ["W", 0.1746, 0.1365, 0.071], ["S", 0.8402, 0.8024, 0.0082], ["S", 0.8415, 0.8031, 0.1359], ["W", 0.3409, 0.4693, 0.0714], ["S", 0.0068, 0.1358, 0.0078], ["S", 0.0087, 0.1364, 0.1353], ["W", 0.5073, 0.8026, 0.0723], ["S", 0.1727, 0.4687, 0.0082], ["S", 0.1735, 0.4716, 0.134], ["W", 0.5082, 0.3024, 0.0701], ["S", 0.1737, 0.9691, 0.0075], ["S", 0.1749, 0.9704, 0.1349], ["W", 0.6747, 0.6358, 0.0723], ["S", 0.3408, 0.3037, 0.0068], ["S", 0.3436, 0.3021, 0.1337], ["W", 0.8411, 0.9695, 0.0719], ["S", 0.5093, 0.6371, 0.0092], ["S", 0.5067, 0.6349, 0.1361], ["W", 0.674, 0.1358, 0.0713], ["S", 0.342, 0.8027, 0.0075], ["S", 0.3398, 0.8031, 0.1352], ["W", 0.8411, 0.4693, 0.0713], ["S", 0.5079, 0.135, 0.007], ["S", 0.5073, 0.1364, 0.1346], ["W", 0.0074, 0.8029, 0.0716], ["S", 0.6758, 0.471, 0.0075], ["S", 0.6733, 0.4667, 0.1346], ["W", 0.0067, 0.3022, 0.0716], ["S", 0.6739, 0.9684, 0.0081], ["S", 0.6743, 0.9699, 0.1356], ["Nb", 0.9313, 0.4535, 0.7168], ["Nb", 0.6282, 0.5482, 0.3094], ["O", 0.575, 0.9498, 0.3504], ["Ta", 0.5461, 0.6197, 0.4721], ["O", 0.1996, 0.1155, 0.2727], ["Nb", 0.3893, 0.3021, 0.4303], ["O", 0.1272, 0.2805, 0.6608], ["O", 0.4074, 0.4055, 0.816], ["O", 0.4326, 0.5487, 0.2929], ["Ta", 0.4041, 0.6792, 0.62], ["O", 0.7189, 0.9756, 0.7266], ["O", 0.5002, 0.1805, 0.7793], ["O", 0.2372, 0.1653, 0.5986], ["O", 0.7551, 0.3755, 0.5012], ["O", 0.5674, 0.4746, 0.7059], ["O", 0.4531, 0.788, 0.2598], ["O", 0.669, 0.7469, 0.3249], ["O", 0.2234, 0.9738, 0.6664], ["Ta", 0.8503, 0.7727, 0.5274], ["O", 0.672, 0.1313, 0.4179], ["O", 0.8425, 0.908, 0.5879], ["O", 0.1503, 0.3657, 0.3257], ["O", 0.8381, 0.985, 0.379], ["O", 0.7127, 0.5836, 0.2485], ["O", 0.7893, 0.621, 0.3596], ["O", 0.3088, 0.7677, 0.6657], ["O", 0.3462, 0.6126, 0.8016], ["O", 0.2532, 0.9107, 0.5112], ["O", 0.4084, 0.085, 0.5803], ["O", 0.5607, 0.9323, 0.4982], ["O", 0.8305, 0.0601, 0.49], ["O", 0.6153, 0.3719, 0.6049], ["Nb", 0.4632, 0.5886, 0.86], ["O", 0.6079, 0.8677, 0.621], ["O", 0.0414, 0.9355, 0.5342], ["O", 0.1812, 0.6348, 0.4889], ["O", 0.0037, 0.3548, 0.7812], ["O", 0.6025, 0.5589, 0.8937], ["O", 0.4747, 0.3512, 0.2974], ["O", 0.894, 0.0037, 0.8249], ["O", 0.1363, 0.7965, 0.2557], ["O", 0.2673, 0.2497, 0.3733], ["O", 0.8643, 0.127, 0.6144], ["O", 0.9724, 0.421, 0.6496], ["Nb", 0.7208, 0.9211, 0.8071], ["O", 0.5779, 0.7737, 0.4213], ["O", 0.4364, 0.8894, 0.7619], ["O", 0.8379, 0.5503, 0.6997], ["O", 0.7504, 0.742, 0.6851], ["O", 0.008, 0.4164, 0.5363], ["O", 0.6793, 0.4702, 0.7965], ["O", 0.978, 0.4936, 0.4115], ["Nb", 0.49, 0.7565, 0.3239], ["Nb", 0.3713, 0.9587, 0.6377], ["Nb", 0.3492, 0.8154, 0.4973], ["O", 0.6792, 0.7939, 0.5192], ["O", 0.5105, 0.4987, 0.406], ["Nb", 0.4878, 0.3481, 0.7665], ["Nb", 0.2316, 0.0694, 0.5303], ["O", 0.455, 0.227, 0.4991], ["O", 0.0702, 0.8884, 0.3709], ["O", 0.3389, 0.5387, 0.9091], ["O", 0.3167, 0.2317, 0.721], ["O", 0.6697, 0.1365, 0.5642], ["O", 0.2358, 0.3594, 0.2289], ["Ta", 0.1538, 0.9371, 0.3014], ["O", 0.6785, 0.5809, 0.5003], ["Ta", 0.7049, 0.9799, 0.4267], ["O", 0.3463, 0.0022, 0.3242], ["O", 0.3829, 0.431, 0.4932], ["Nb", 0.031, 0.3048, 0.6042], ["Ta", 0.3183, 0.7, 0.743], ["Nb", 0.1259, 0.5058, 0.3577], ["O", 0.2409, 0.525, 0.5959], ["Nb", 0.2828, 0.3058, 0.2958], ["Nb", 0.7172, 0.9862, 0.552], ["O", 0.2163, 0.154, 0.4688], ["O", 0.3128, 0.6592, 0.3642], ["O", 0.5322, 0.0656, 0.6771], ["O", 0.8576, 0.8097, 0.4463], ["O", 0.9516, 0.6699, 0.5036], ["O", 0.7655, 0.2724, 0.7338], ["O", 0.6604, 0.7239, 0.7901], ["O", 0.4076, 0.6297, 0.6946], ["Nb", 0.1794, 0.1318, 0.6703], ["Nb", 0.7718, 0.6464, 0.7587], ["O", 0.4055, 0.6555, 0.5131], ["Ta", 0.6006, 0.0963, 0.7531], ["O", 0.1262, 0.282, 0.5461], ["O", 0.6727, 0.0682, 0.8185], ["O", 0.9345, 0.743, 0.7873], ["Nb", 0.6024, 0.2565, 0.5456], ["Nb", 0.2158, 0.4648, 0.5059], ["O", 0.5796, 0.8097, 0.8704], ["O", 0.0658, 0.5613, 0.3023], ["Nb", 0.8658, 0.8172, 0.3707], ["O", 0.3736, 0.825, 0.577], ["O", 0.9848, 0.0101, 0.689], ["O", 0.4964, 0.2281, 0.3973], ["O", 0.164, 0.4174, 0.4378], ["O", 0.9423, 0.8763, 0.2893], ["Nb", 0.6564, 0.549, 0.6346], ["O", 0.8172, 0.6601, 0.5938], ["Ta", 0.7956, 0.9243, 0.6633], ["O", 0.3777, 0.9146, 0.4269], ["O", 0.5261, 0.5886, 0.6069], ["Nb", 0.9501, 0.5095, 0.4844], ["Ta", 0.4851, 0.0539, 0.3792], ["O", 0.1146, 0.6024, 0.742], ["H", 0.885, 0.8298, 0.2579], ["H", 0.4194, 0.5597, 0.2545], ["H", 0.1021, 0.6962, 0.2681], ["H", 0.1679, 0.3905, 0.2258], ["H", 0.9488, 0.2629, 0.7979], ["H", 0.5587, 0.8567, 0.8991], ["H", 0.6697, 0.5381, 0.8772], ["H", 0.0927, 0.4077, 0.8002]]}, "definitions": "The barrier for holes is the channel's valence edge less the insulator's, and that for electrons is the insulator's conduction edge less the channel's. By our own rule, the glass's valence edge passes over one filled level for every 20 anions, which in oxides usually puts it 0.2 to 0.7 eV under the highest, and with nitrogen can put it further. Its conduction edge passes over up to as many empty levels that are spread over fewer than ten atoms.", "run_times": ["r²SCAN and HSE06 on the channel in our DFT code, 2 runs (3 to 12 atoms): 22 to 28 s each on 16 vCPUs (AMD EPYC, Intel Xeon).", "melt, quench and vibrations of the glass with PET-MAD, 6 runs (105 atoms): 2,056 to 2,418 s each on 4 vCPUs (AMD EPYC).", "r²SCAN relaxation of the glass in our DFT code, 6 runs (105 atoms): 276 to 615 s each on 16 vCPUs (AMD EPYC, Intel Xeon).", "levels of the glass in our DFT code, once with HSE06 and twice with dielectric-dependent PBE0, 6 runs (105 atoms): 325 to 649 s each on 16 vCPUs (AMD EPYC, Intel Xeon).", "melt and quench of the film with PET-MAD, 16 runs (117 atoms): 843 to 2,628 s each on 4 vCPUs (AMD EPYC, Intel Xeon).", "relaxation of the sheet on the film with PET-MAD and D3, 16 runs (153 atoms): 377 to 620 s each on 4 vCPUs (AMD EPYC).", "r²SCAN+rVV10 relaxation of the stack in our DFT code, 16 runs (153 atoms): 57 to 118 s each on 16 vCPUs (AMD EPYC)."]}